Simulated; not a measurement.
{"formula": "Na2LaHgF8", "space_group": "P-1", "property": "Bader charges", "method": {"name": "r²SCAN, with Bader's analysis of the density", "program": "our DFT code", "known_error": "In our tests on over 100 crystals, our DFT code's and VASP's mean charges of an element differed by 0.01 e in the median, and by about 0.3 e at most, in perchlorates, where our DFT code's match a calculation with all the electrons."}, "notes": ["Sites are numbered by element in the order of the structure's list, and are given only where an element's atoms differ by 0.05 e or more.", "A Bader charge is not an oxidation state: in a salt it's usually smaller, and in an alloy it also counts how the atoms share the space.", "Our own script averages the atoms' charges, and gives any maximum of the density on a bond between two like atoms of a non-metal or metalloid to those atoms.", "The values leave out spin–orbit coupling.", "The remaining notes are on the crystal's structure and ground state.", "r²SCAN can choose the wrong magnetic order, or give one to a crystal that really has none."], "caution": "The crystal's structure or ground state is in some doubt; see the notes after the results.", "values": {"mean_charges_e": {"Na": 0.91, "La": 2.36, "Hg": 1.62, "F": -0.73}, "charges_of_unlike_sites_e": {"F1": -0.81, "F2": -0.66, "F3": -0.63, "F4": -0.81}, "mean_basin_volumes_Å3": {"Na": 8.4, "La": 17.9, "Hg": 16.0, "F": 15.1}}, "structure": {"cell": {"a": 3.975, "b": 5.477, "c": 7.939, "alpha": 87.86, "beta": 90.05, "gamma": 86.91}, "sites": [["Na", "2i", 0.4951, 0.5033, 0.2582], ["La", "1a", 0, 0, 0], ["Hg", "1b", 0, 0, 0.5], ["F", "2i", 0.0287, 0.2703, 0.7645], ["F", "2i", 0.0453, 0.2128, 0.2768], ["F", "2i", 0.4287, 0.765, 0.4881], ["F", "2i", 0.4959, 0.2445, 0.0283]], "relaxed_in": "r²SCAN", "starting_structure": "a calculated one from the Alexandria database"}, "ground_state": {"method": "r²SCAN", "program": "our DFT code", "energy_above_hull_meV_per_atom": 49, "magnetic_order": "ferromagnetic", "kind_of_order_is_decided_in_this_method": false}, "notes_on_the_results": {"notes": ["The remaining notes are on the crystal's structure and ground state.", "The magnetic order is undecided, since the lowest states are too close to rank with confidence.", "The gap depends on the order: in r²SCAN and on the same k-points, another state, with opposed spins and no net moment, has a gap that is 0.08 eV wider.", "At its size, the gap in r²SCAN is typically 20 to 40% too narrow, by our tests, and can be under half the real one."]}, "run_times": {"this_property": ["Our DFT code, r²SCAN single point with Bader charges (12 atoms, 240 k-points, spin-polarised): 30 s on 16 vCPUs (Intel Xeon)."]}}